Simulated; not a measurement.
{"formula": "Sr2SnO4", "space_group": "Pbam", "property": "Mössbauer parameters", "of": {"nucleus": "119Sn"}, "method": {"name": "r²SCAN", "program": "dft", "known_error": "In our tests its isomer shifts missed 27 measured ones by 0.12 mm/s on average, and its splittings were typically a quarter off, and too large for tin(II)."}, "notes": ["The parameters are for atoms at rest. Velocities are for the γ ray of 23.87 keV. The splitting has the sign of eQVzz, for the excited level's tabulated quadrupole moment Q of −132 mb (Stone, IAEA, INDC(NDS)-0833, 2021).", "The isomer shift is against CaSnO₃ or SnO₂, from the density at the nucleus by a straight line that is fitted to the measured shifts of 27 sites. How well it ranks similar crystals hasn't been tested.", "Spin–orbit coupling is left out, which can move the gradients at and beside Sn. In our tests it moved some heavy elements' by next to nothing, and Bi's in Bi₂Se₃ by over half.", "The remaining notes are on the crystal's structure and ground state.", "The gap in r²SCAN is typically 20 to 30% too narrow, by our tests."], "structure": {"cell": {"a": 6.088, "b": 10.101, "c": 3.371}, "sites": [["Sr", "4g", 0.0705, 0.3199, 0], ["Sn", "2b", 0, 0, 0.5], ["O", "4g", 0.2133, 0.0499, 0], ["O", "4h", 0.1289, 0.8154, 0.5]], "relaxed_in": "r²SCAN", "starting_structure": "a calculated one from the Alexandria database"}, "values": {"sites": {"Sn": {"isomer_shift_mm_per_s": 0.32, "quadrupole_splitting_mm_per_s": 1.42, "Vzz_1e21_V_per_m2": -15.9, "asymmetry": 0.68, "Vzz_axis": "towards a neighbouring O"}}}, "ground_state": {"method": "r²SCAN", "program": "dft", "energy_above_hull_meV_per_atom": 36, "magnetic_order": "none"}, "notes_on_the_results": {"notes": ["By Löwdin's projections, Sn's valence shell holds 0.82 s and 1.47 p electrons, of which the p orbital along the axis of Vzz holds 0.50 electrons, and the two across it 0.48 each on average. These counts move charge from anions to cations, so they compare only between sites with like neighbours, and to about 0.03 electron. In our tests an imbalance of under 0.2 electron followed the gradient poorly. In a few test crystals an s electron was worth about +3.6 mm/s of shift, and a p electron −0.4.", "The remaining notes are on the crystal's structure and ground state.", "The crystal lies 36 meV per atom above another structure of this formula, one from the Materials Project in space group P4_2/ncm."]}, "run_times": {"this_property": ["r²SCAN single point with electric field gradients (14 atoms, 180 k-points): 13 s on 4 vCPUs (AMD EPYC).", "r²SCAN single point (14 atoms, 180 k-points): 19 s on 4 vCPUs (AMD EPYC).", "Together these used 2.1 vCPU-minutes."]}}